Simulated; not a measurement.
{"formula": "LaTiMnGe2", "space_group": "I-4m2", "property": "magnetic ground state among collinear orders", "method": {"name": "r²SCAN", "program": "dft", "known_error": "On metals of V to Ni other than oxides and halides in our tests, it told rightly whether a magnet has a net moment or is an antiferromagnet in 82 of 96, made strong magnets' net moments 14% too large on average, and gave moments to 13 of 22 that have no magnetic order. Its competing phases and elements may have used any of our builds. Put on one zero, their energies agreed within 0.13 meV per atom in nine of ten, but about one magnetic run in fifty ended in another state."}, "notes": ["The moments are spins alone, and a site's is that within a sphere whose radius is about 0.4 of its atom's shortest bond.", "Plain r²SCAN's moments in the antiferromagnetic metals that we tested were about right where the measured ones are large, but 1 to 2 μB too high where those are about 2 μB or less. Plain r²SCAN also gives moments, small or large, to many metals that have no magnetic order."], "caution": "Some of these results are doubtful; see the notes after them.", "values": {"magnetic_order": "antiferromagnetic", "kind_of_order_is_decided_in_this_method": true, "net_moment_μB_per_formula_unit": 0.0, "site_moments_μB": {"Ti": [0.63, -0.63], "Mn": [3.66, -3.66]}, "list_of_orders": [{"order": "the ground state's order (spins opposed in none of the Mn–Mn pairs at 4.19 Å and all at 6.45 Å)", "energy_meV_per_magnetic_atom": -50}, {"order": "parallel spins on Mn with Ti opposed", "energy_meV_per_magnetic_atom": 0}, {"order": "spins opposed in half of the Mn–Mn pairs at 4.19 Å and half at 6.45 Å", "energy_meV_per_magnetic_atom": 124}, {"order": "spins opposed in all of the Mn–Mn pairs at 4.19 Å and half at 6.45 Å", "energy_meV_per_magnetic_atom": 160}]}, "structure": {"cell": {"a": 4.191, "c": 11.516}, "sites": [["La", "2a", 0, 0, 0], ["Ti", "2c", 0, 0.5, 0.25], ["Mn", "2d", 0, 0.5, 0.75], ["Ge", "4e", 0, 0, 0.3835]], "relaxed_in": "r²SCAN", "starting_structure": "a calculated one from the Alexandria database"}, "ground_state": {"method": "r²SCAN", "program": "dft", "energy_above_hull_meV_per_atom": 32}, "notes_on_the_results": {"notes": ["By their coarse meshes of k-points, the list's energies can be several meV off.", "Spins are parallel out to 5.93 Å, and opposed in all of the Mn–Mn pairs at 6.48 Å and in none at 8.38 Å. The spins form alternating (001) layers, 5.8 Å apart.", "This is the lowest state found from five collinear starts. The list's distances and energies, per Mn, are from rougher runs with fewer k-points, on the structure relaxed from parallel spins. With the two compared states relaxed and with the full k-points, this state lies 57 meV per Mn below the state whose large Mn spins are parallel."]}}